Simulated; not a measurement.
{"series": "A free film of α-PbO₂-type (Pbcn) SnO2 with (110) faces, 4 layers of cations thick, at its crystal's own lattice, with both faces ended alike", "what_changes": "the ending", "about": "These values are gathered from the members' own records, and the series may have further members that aren't given here. A pair of members is compared in the methods that have both. The methods disagree on it if two put it in opposite orders, each by more than any stated margin, and it's otherwise too close to tell if one is within that margin. Signs are counted likewise. A percentage is null where the mean size is within the margin. Agreement between methods doesn't show that they're right.", "quantities": [{"quantity": "the film's gap, in eV", "methods_and_checks": [{"for": ["bare"], "about": "Single points, in VASP unless another code is named, on r²SCAN+rVV10 structures that the learned potential PET-MAD searched, at 0 K with static nuclei. One-shot HSE06 is HSE06's energy and levels on r²SCAN+rVV10's orbitals, without self-consistency. The crystals' ionisation energies in HSE06, one-shot or self-consistent, against 9 from photoemission on oxides and GaN: 7% off on average (our mark is 10%), and 3 are too large in size; the changes between them are 71% off (mark 50%), and 24 of 27 go the right way. This missed our marks. A search with twice the effort, from another seed, found a lower form, by over 0.02 J/m², in 0 of 40 bare films that keep their phase. The largest gain was 0.00 J/m², or 0% of their mean surface energy. The records give the forms so found, but a film with no such start may have missed as much. One-shot gaps are wider than self-consistent ones by 10% in TiO2, 32% in CeO2, and within 5% of them in our other compounds that had both."}, {"for": ["2 × (HF taken up) on each face"], "about": "Single points, in VASP unless another code is named, on r²SCAN+rVV10 structures that the learned potential PET-MAD searched, at 0 K with static nuclei. One-shot HSE06 is HSE06's energy and levels on r²SCAN+rVV10's orbitals, without self-consistency. The crystals' ionisation energies in HSE06, one-shot or self-consistent, against 9 from photoemission on oxides and GaN: 7% off on average (our mark is 10%), and 3 are too large in size; the changes between them are 71% off (mark 50%), and 24 of 27 go the right way. This missed our marks. A search with twice the effort, from another seed, found a lower form, by over 0.02 J/m², in 3 of 34 films with an ending or moved ions that keep their phase. The largest gain was 0.09 J/m², or 8% of their mean surface energy. The records give the forms so found, but a film with no such start may have missed as much. With hydrogen on the faces, the levels depend on which of several nearly tied arrangements is lowest. In 33 of our first 94 watered films with several forms, those within 0.1 eV of each other differed by over 0.5 eV in the vacuum's step, and by up to 1.9 eV, or 30% of an ionisation energy. One-shot gaps are wider than self-consistent ones by 10% in TiO2, 32% in CeO2, and within 5% of them in our other compounds that had both."}], "members": [{"member": "bare", "r²SCAN+rVV10": 1.71, "one-shot HSE06": 2.81}, {"member": "2 × (HF taken up) on each face", "r²SCAN+rVV10": 2.55, "one-shot HSE06": 3.63}], "agreement": {"margin": 0.05, "one-shot HSE06 against r²SCAN+rVV10": {"on_each_member's_sign": {"agree": 2, "disagree": 0}, "on_each_pair's_order": {"agree": 1, "disagree": 0}, "mean_difference": 1.09, "mean_absolute_difference_as_percent_of_the_mean_size": 51.2, "mean_absolute_difference_in_changes_between_members_as_percent_of_their_mean_size": 2.4}}}, {"quantity": "the crystal's ionisation energy through the film's faces, as their mean, in eV", "methods_and_checks": [{"for": ["bare"], "about": "Single points, in VASP unless another code is named, on r²SCAN+rVV10 structures that the learned potential PET-MAD searched, at 0 K with static nuclei. One-shot HSE06 is HSE06's energy and levels on r²SCAN+rVV10's orbitals, without self-consistency. The crystals' ionisation energies in HSE06, one-shot or self-consistent, against 9 from photoemission on oxides and GaN: 7% off on average (our mark is 10%), and 3 are too large in size; the changes between them are 71% off (mark 50%), and 24 of 27 go the right way. This missed our marks. A search with twice the effort, from another seed, found a lower form, by over 0.02 J/m², in 0 of 40 bare films that keep their phase. The largest gain was 0.00 J/m², or 0% of their mean surface energy. The records give the forms so found, but a film with no such start may have missed as much. One-shot gaps are wider than self-consistent ones by 10% in TiO2, 32% in CeO2, and within 5% of them in our other compounds that had both."}, {"for": ["2 × (HF taken up) on each face"], "about": "Single points, in VASP unless another code is named, on r²SCAN+rVV10 structures that the learned potential PET-MAD searched, at 0 K with static nuclei. One-shot HSE06 is HSE06's energy and levels on r²SCAN+rVV10's orbitals, without self-consistency. The crystals' ionisation energies in HSE06, one-shot or self-consistent, against 9 from photoemission on oxides and GaN: 7% off on average (our mark is 10%), and 3 are too large in size; the changes between them are 71% off (mark 50%), and 24 of 27 go the right way. This missed our marks. A search with twice the effort, from another seed, found a lower form, by over 0.02 J/m², in 3 of 34 films with an ending or moved ions that keep their phase. The largest gain was 0.09 J/m², or 8% of their mean surface energy. The records give the forms so found, but a film with no such start may have missed as much. With hydrogen on the faces, the levels depend on which of several nearly tied arrangements is lowest. In 33 of our first 94 watered films with several forms, those within 0.1 eV of each other differed by over 0.5 eV in the vacuum's step, and by up to 1.9 eV, or 30% of an ionisation energy. One-shot gaps are wider than self-consistent ones by 10% in TiO2, 32% in CeO2, and within 5% of them in our other compounds that had both."}], "members": [{"member": "bare", "r²SCAN+rVV10": 7.92, "one-shot HSE06": 8.74}, {"member": "2 × (HF taken up) on each face", "r²SCAN+rVV10": 8.93, "one-shot HSE06": 9.78}], "agreement": {"margin": 0.05, "one-shot HSE06 against r²SCAN+rVV10": {"on_each_member's_sign": {"agree": 2, "disagree": 0}, "on_each_pair's_order": {"agree": 1, "disagree": 0}, "mean_difference": 0.835, "mean_absolute_difference_as_percent_of_the_mean_size": 9.9, "mean_absolute_difference_in_changes_between_members_as_percent_of_their_mean_size": 3.0}}}, {"quantity": "the mean surface stress, in N/m", "methods_and_checks": [{"for": ["bare"], "about": "Single points, in VASP unless another code is named, on r²SCAN+rVV10 structures that the learned potential PET-MAD searched, at 0 K with static nuclei. One-shot HSE06 is HSE06's energy and levels on r²SCAN+rVV10's orbitals, without self-consistency. It hasn't been checked against measurements. A search with twice the effort, from another seed, found a lower form, by over 0.02 J/m², in 0 of 40 bare films that keep their phase. The largest gain was 0.00 J/m², or 0% of their mean surface energy. The records give the forms so found, but a film with no such start may have missed as much."}, {"for": ["2 × (HF taken up) on each face"], "about": "Single points, in VASP unless another code is named, on r²SCAN+rVV10 structures that the learned potential PET-MAD searched, at 0 K with static nuclei. One-shot HSE06 is HSE06's energy and levels on r²SCAN+rVV10's orbitals, without self-consistency. It hasn't been checked against measurements. A search with twice the effort, from another seed, found a lower form, by over 0.02 J/m², in 3 of 34 films with an ending or moved ions that keep their phase. The largest gain was 0.09 J/m², or 8% of their mean surface energy. The records give the forms so found, but a film with no such start may have missed as much."}], "members": [{"member": "bare", "r²SCAN+rVV10": -1.48}, {"member": "2 × (HF taken up) on each face", "r²SCAN+rVV10": -0.21}]}]}